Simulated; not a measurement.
{"formula": "Y2CoZn2", "space_group": "C2/m", "property": "plasma frequency and Fermi velocity", "method": {"name": "r²SCAN", "program": "The DFT code and BoltzTraP2 26.3.1", "known_error": "In our tests on 28 metals, its plasma frequencies missed the measured ones by 13% in the median and were mostly too high, most of all in the magnets Fe and FeSn, at 1.7 and 2.6 times the measured."}, "notes": ["BoltzTraP2 interpolated the bands from 1152 irreducible k-points. The sums over the Fermi surface are at 300 K, without spin–orbit coupling. The plasma frequency is Drude's, unscreened. All electrons are taken to have one mean free path λ, which isn't calculated. Correlations that make electrons heavier are left out.", "These are the figures of the magnetic order that is given, and can change much with that order.", "The remaining notes are on the crystal's structure and ground state.", "r²SCAN puts the magnetic metals Cr, Fe and Co too low in energy beside many of their compounds, so one that has been made can seem unstable, most of all where that element is among its competing phases.", "r²SCAN can give a metal moments that are too large, or that the real one lacks, and can choose the wrong order."], "caution": "The crystal's structure or ground state is in some doubt; see the notes after the results.", "structure": {"cell": {"a": 10.661, "b": 3.694, "c": 11.043, "beta": 111.02}, "sites": [["Y", "4i", -0.0046, 0, 0.3338], ["Y", "4i", 0.1942, 0, 0.1237], ["Co", "4i", 0.3064, 0, 0.6841], ["Zn", "4i", 0.3177, 0, 0.4513], ["Zn", "4i", 0.4719, 0, 0.1068]], "relaxed_in": "r²SCAN", "starting_structure": "a calculated one from the Alexandria database"}, "values": {"plasma_frequency_eV": 2.51, "rms_fermi_velocity_1e5_m_per_s": 2.79, "resistivity_times_mean_free_path_1e-16_ohm_m2": 23.9, "lowest_plasma_frequency_eV": 1.67, "highest_plasma_frequency_eV": 3.22, "resistivity_times_mean_free_path_along_best_axis_1e-16_ohm_m2": 16.1, "resistivity_times_mean_free_path_along_worst_axis_1e-16_ohm_m2": 44.7}, "ground_state": {"method": "r²SCAN", "program": "dft", "energy_above_hull_meV_per_atom": 74, "magnetic_order": "antiferromagnetic", "kind_of_order_is_decided_in_this_method": false}, "notes_on_the_results": {"notes": ["The plasma frequency is 3.22 eV along b, 2.40 at 8° from a and 1.67 at 8° from the normal to the ab plane, with a root mean square of 2.51. On their own k-mesh, these sums have 0.63 states per eV and atom at the Fermi level.", "The resistivity times λ is 16.1 × 10⁻¹⁶ Ω m² along b, 24.5 at 9° from a and 44.7 at 9° from the normal to the ab plane, with a harmonic mean of 23.9.", "The remaining notes are on the crystal's structure and ground state.", "The crystal's relaxation moved far from the starting structure.", "The magnetic order is undecided, since the lowest states are too close to rank with confidence."]}, "run_times": {"this_property": ["r²SCAN single point with band energies, 9 runs (20 atoms, 320 k-points, spin-polarised): from 83 s (bands at 69 k-points) to 3.4 min (bands at 320 k-points) on 16 vCPUs (AMD EPYC), summing to 22 min.", "BoltzTraP2, band interpolation and Boltzmann transport, 4 runs (20 atoms, 24 bands): from 4 s (69 irreducible k-points) to 12 s (1,152 irreducible k-points) on 4 vCPUs (AMD EPYC), summing to 27 s.", "Together these used 6.0 vCPU-hours."]}}